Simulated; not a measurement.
{"film": "amorphous Ga–Zn oxide (Ga:Zn = 5:1)", "defect": "one added H", "method": "Plane-wave PAW DFT in VASP 6.6.1, with the potentials In_d, Ga_d_GW, Zn, O and H, at 450 eV, in a periodic amorphous cell of about 72 metal atoms, made self-consistent at the one k-point (¼, ¼, ¼). Each run begins with a rough one in PBEsol, which in a charged cell gives a BRMIX warning, as it starts from neutral atoms. Every run is a single point at a structure that r²SCAN relaxed in our DFT code, in a cell that a learned potential had quenched. A defect's structure is a minimum from a search about one site. It needn't be the lowest there, nor its charge the stable one. The cell has one defect for about 100 O, and a uniform background cancels any charge. Its O are matched to the perfect film's by the least movement, which also names any vacant site, and a distance from the defect is from the nearest of that site and its H. r²SCAN and LAK are meta-GGAs, and HSE06 is a screened hybrid. A quadrupole coupling, as NMR sees it, is C_Q = eQV_zz/h, where V_zz is the largest principal value in size of the electric field gradient at the nucleus, with the atoms at rest and no spin. η is that tensor's asymmetry, from 0 to 1, and near 1 the sign of C_Q means little. Q is 2.85783 for ²H, −25.58 for ¹⁷O, 772 for ¹¹⁵In, 107 for ⁷¹Ga and 122 for ⁶⁷Zn, in mb (Pyykkö, Mol. Phys. 116, 1328, 2018), the last good to 8%. The cores are frozen, so their polarisation is left out. The atoms described are any H, any hydroxyl's O, the nearest metal to any H on metal and, where electrons are trapped, the nearby metal or pair of metals whose spheres gain most s electrons in r²SCAN. Beside an H, those must also match the metals that hold the electrons in our DFT code. If that leaves no O or no metal, the most changed one is added, which is that within 4 Å whose 1s level the defect moves most, up or down. In, Ga and Zn count as bonded to O within 2.65, 2.35 and 2.5 Å, and to H within 2.45, 2.2 and 2.25, and H to O within 1.3.", "film's_making": "The film is modelled by 8 cubic, periodic and stoichiometric cells of 174 atoms, with no surface and no hydrogen of their own. A learned potential cooled each from a melt, at 10 K/ps from 1,900 to 700 K, at no pressure. r²SCAN relaxed the cells to zero pressure, though a cube keeps a shear stress of about 1 GPa, and aged them: it put a vacancy (neutral, and +2) or a proton at each O, or a hydride beside each metal atom, relaxed, undid that and relaxed again, and kept any form that was over 0.04 eV lower with no O–O or metal–metal bond. A wider search can still find lower ones. A sputtered or ALD film isn't made so, and its structure may differ.", "known_errors": "Against PySCF's r²SCAN with all electrons in 11 small molecules, the gradients at In, Ga and Zn were on average 10 to 12% too small with the usual potentials, and 2 to 4% with semicore ones, which free the next s and p shells. With either they were about 4% too small at O, and 3% too large at H. In four cells of amorphous InGaZnO₄, semicore potentials raised In's by 10%, Ga's by 9% and Zn's by 4%. No value here is corrected for that. In five defects' cells with the usual potentials, a cutoff of 600 eV or four k-points moved an element's in r²SCAN by under 1% on average. No larger cell was tried, and no second code has repeated a film.", "lab_check": "Against seven measured couplings of Zn, Ga and O in crystalline oxides and hydroxides, r²SCAN's median miss was 20%, which misses our bar of 15%, LAK's 20% and HSE06's 18%. r²SCAN's were 20 to 26% too small at three Ga, 43% at the one Zn, and up to 17% too large at three O. With semicore potentials, which we tried afterwards, its median miss was 18%. We found none at In or H, or in a film.", "series": "Quadrupole couplings: added H atoms in amorphous Ga–Zn oxide (Ga:Zn = 5:1)", "cell": {"name": "cell 8, site 132", "atoms_with_no_defect": "Ga60 Zn12 O102", "side_Å": 12.8, "film's_density_g/cm³": 5.2}, "charge": "+1", "hydrogen_is": "a hydroxyl", "atoms_within_4_Å_of_the_defect_or_described_below,_by_their_numbers_in_this_cell,_xyz_in_Å": "H 174: 0.00 0.00 0.00; O 130: -0.67 0.09 0.70; O 98: 1.93 1.20 -0.26; Ga 11: -0.05 1.32 1.99; Ga 39: -1.83 -1.40 0.74; O 114: 0.66 -0.39 -2.30; O 167: 1.78 -1.92 0.19; O 112: -0.66 2.24 -1.55; Ga 31: 2.42 -0.15 -1.49; O 96: -0.11 2.83 0.99; O 74: -2.13 -1.87 -1.00; Ga 46: -0.45 0.98 -2.82; Ga 33: 1.01 2.82 -0.67; O 132: -0.79 -2.51 1.73; O 156: 1.59 0.90 2.71; Zn 66: 3.02 0.66 1.31; Zn 67: -2.50 2.26 -0.88; O 81: -3.47 0.54 -0.77; Ga 50: 1.09 -3.06 1.58; Ga 58: 1.54 -3.29 -1.13; O 139: -1.24 1.31 3.37; O 128: -2.04 0.14 -3.34; O 136: -3.47 -1.15 1.48; Ga 10: -3.24 -0.72 -2.22", "nuclei": [{"nucleus": "²H of atom 174", "is": "a hydroxyl's H", "neighbours_(and_how_many_O_each_metal_has)": "nearest O at 0.973 and 2.28 Å; its O has Ga at 1.89 Å (4 O), Ga at 1.89 Å (4 O)", "C_Q_MHz": {"r²SCAN": 0.275, "LAK": 0.275, "HSE06": 0.276}, "η": {"r²SCAN": 0.09, "LAK": 0.1, "HSE06": 0.09}}, {"nucleus": "¹⁷O of atom 130", "is": "a hydroxyl's O", "neighbours_(and_how_many_O_each_metal_has)": "Ga at 1.89 Å (4 O), Ga at 1.89 Å (4 O); H at 0.973 Å", "from_the_defect_Å": 0.97, "in_the_perfect_film": "Ga at 1.81 Å (4 O), Ga at 1.82 Å (4 O), Zn at 2.09 Å (4 O)", "moved_from_there_Å": 0.59, "in_the_perfect_film_in_r²SCAN": {"C_Q_MHz": 5.23, "η": 0.51}, "C_Q_MHz": {"r²SCAN": 7.96, "LAK": 7.72, "HSE06": 8.09}, "η": {"r²SCAN": 0.59, "LAK": 0.69, "HSE06": 0.56}}, {"nucleus": "⁷¹Ga of atom 39", "is": "the most changed metal within 4 Å", "neighbours": "O at 1.81, 1.82, 1.83 and 1.89 Å; nearest metal Ga at 3.14 Å", "from_the_defect_Å": 2.42, "in_the_perfect_film": "O at 1.81, 1.84, 1.85 and 1.86 Å; nearest metal Ga at 3.09 Å", "moved_from_there_Å": 0.16, "in_the_perfect_film_in_r²SCAN": {"C_Q_MHz": -9.6, "η": 0.85}, "C_Q_MHz": {"r²SCAN": 14.8, "LAK": 14.9, "HSE06": 15.4}, "η": {"r²SCAN": 0.71, "LAK": 0.69, "HSE06": 0.7}}], "other_atoms_within_4_Å": {"columns": "the atom (and its neighbours), its distance from the defect in Å, C_Q in MHz in the perfect film in r²SCAN, the same here in r²SCAN, LAK and HSE06, and η here in r²SCAN", "rows": ["O 98 (Ga2Zn) 2.28 5.92 5.26 4.95 5.42 0.62", "Ga 11 (4 O) 2.38 -15.5 -12.6 -12.7 13.2 0.98", "O 114 (Ga3) 2.43 4.77 4.37 4.04 4.54 0.22", "O 167 (Ga3) 2.63 2.56 2.57 2.44 2.62 0.54", "O 112 (Ga2Zn) 2.80 5.67 6.13 5.73 6.29 0.13", "Ga 31 (5 O) 2.84 23.9 21.2 21.5 21.7 0.13", "O 96 (Ga3) 3.00 3.67 4.04 3.73 4.22 0.69", "O 74 (Ga3) 3.01 4.73 4.58 4.24 4.77 0.34", "Ga 46 (4 O) 3.02 -19.7 18.0 18.1 -18.8 0.98", "Ga 33 (5 O) 3.07 6.8 8.9 8.7 9.0 0.70", "O 132 (Ga3) 3.15 4.85 4.76 4.38 4.96 0.52", "O 156 (Ga2Zn) 3.26 4.48 4.42 3.99 4.66 0.80", "Zn 66 (4 O) 3.36 17.6 -16.5 -16.9 -17.1 0.74", "Zn 67 (4 O) 3.48 23.2 35.7 36.6 36.2 0.23", "O 81 (Ga2Zn) 3.60 5.55 5.88 5.63 5.97 0.28", "Ga 50 (5 O) 3.61 20.5 21.0 21.2 21.7 0.43", "Ga 58 (5 O) 3.80 -16.5 -15.8 -15.8 -16.4 0.53", "O 139 (Ga2Zn) 3.83 5.67 5.30 4.90 5.46 0.40", "O 128 (Ga3) 3.92 5.77 5.56 5.16 5.78 0.32", "O 136 (Ga3) 3.95 5.18 5.36 4.88 5.63 0.44", "Ga 10 (5 O) 4.00 6.6 6.0 5.9 6.2 0.29"]}, "run_times": ["r²SCAN ground state, with core levels and field gradients, in VASP, 2 runs (174 to 175 atoms): 838 to 840 s each on 16 vCPUs (AMD EPYC, Intel Xeon).", "LAK ground state, with core levels and field gradients, in VASP (175 atoms): 740 s on 16 vCPUs (AMD EPYC).", "HSE06 ground state, with core levels and field gradients, in VASP (175 atoms): 4,426 s on 16 vCPUs (AMD EPYC)."]}